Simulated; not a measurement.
{"formula": "NpVF6", "space_group": "Fm-3m", "property": "orbital make-up of the electronic states", "method": {"name": "r²SCAN+U (U = 1 eV on Np and 1 eV on V), with Löwdin's projections of the states", "program": "dft", "known_error": "We haven't tested it with a U on an f shell, and without a U another choice of orbitals often changes a share by 10 to 60% of itself, and typically moves a centre by 0.1 eV, or by 0.3 for an early metal's d and 0.7 for a metal's p."}, "notes": ["The DFT code projects the states on free atoms' orbitals, made orthogonal by Löwdin's method, and our own script averages over energy, so counts and shares are approximate.", "A shell's centre is the mean energy of the middle 80% of its filled states, over all its element's atoms, and its marks are the means around their 10% and 90% points. Its count includes its share of the bonds, so a formally empty shell has one too.", "What a shell has below the lowest energy that is counted, as in the 2s bands of N, O and F, is left out, so its count can be short.", "Energies are from the valence-band top, and states are counted down to −12 eV. A shell may have gaps between its marks, so its centre is a mean and needn't be a level. Weight in a distant band can pull a mark far out, and the centre too.", "The U lowers the filled states of the shell that it acts on and raises the empty ones, so these figures depend on its size.", "In reality the 5f states of Np are much changed by spin–orbit coupling and by correlation, which are left out, so their figures are only a rough guide.", "The shares of the highest filled and the lowest empty state are means over any states that are degenerate with them. Those within 0.3 eV can differ, since a flatter band nearby can outweigh that state.", "The rest of the states lies in shells that aren't named, such as most elements' outer s, or in no orbital, as between the atoms. Most metals' empty p shells aren't projected on, so their neighbours' counts and shares take in part of that weight.", "The d shell of Np is wide enough to take in part of the neighbours' states, so its weight in the filled states can be too high.", "The remaining notes are on the crystal's structure and ground state.", "The ground state's moments on neptunium are the spins alone, without the orbital moments that spin–orbit coupling brings. The real moments on neptunium, and their order, may be quite different, or they may vanish.", "In our tests on five chlorides and bromides, the gap in r²SCAN with a U was up to 1.5 eV too narrow. We have tested no fluoride, whose gap may be several eV too narrow.", "With spin–orbit coupling a gap in r²SCAN+U is usually too narrow, so it needn't be nearer the real one than the gap without.", "r²SCAN+U can choose the wrong magnetic order, or give one to a crystal that really has none."], "caution": "The crystal's structure or ground state is in some doubt; see the notes after the results.", "structure": {"cell": {"a": 8.48}, "sites": [["Np", "4a", 0, 0, 0], ["V", "4b", 0.5, 0.5, 0.5], ["F", "24e", 0.258, 0, 0]], "relaxed_in": "r²SCAN+U (U = 1 eV on Np and 1 eV on V)", "starting_structure": "a calculated one from the Alexandria database"}, "values": {"filled_shells": {"Np 6d": {"electrons_per_atom": 1.1, "centre_eV": -6.85, "lower_mark_eV": -7.9, "upper_mark_eV": -5.8}, "Np 5f": {"electrons_per_atom": 3.7, "centre_eV": -3.05, "lower_mark_eV": -6.3, "upper_mark_eV": -2.2}, "V 3d": {"electrons_per_atom": 3.3, "centre_eV": -0.9, "lower_mark_eV": -6.7, "upper_mark_eV": 0.0}, "F 2p": {"electrons_per_atom": 5.5, "centre_eV": -6.24, "lower_mark_eV": -7.5, "upper_mark_eV": -5.4}}, "shares_within_0.3_eV_of_the_valence_band_top_percent": {"V 3d": 87, "F 2p": 7, "Np 5f": 5, "Np 6d": 1, "the rest": 1}, "shares_within_0.3_eV_of_the_conduction_band_bottom_percent": {"Np 5f": 89, "F 2p": 6, "V 3d": 4, "the rest": 2}, "shares_of_the_highest_filled_state_percent": {"V 3d": 90, "F 2p": 9}, "shares_of_the_lowest_empty_state_percent": {"Np 5f": 90, "F 2p": 6, "V 3d": 2, "the rest": 2}, "other_spins_edge_below_the_valence_band_top_eV": 5.21, "other_spins_edge_above_the_conduction_band_bottom_eV": 0.45, "top_and_bottom_have_opposite_spins": false}, "ground_state": {"method": "r²SCAN+U", "program": "dft", "energy_above_hull_meV_per_atom": 137, "magnetic_order": "ferromagnetic"}, "notes_on_the_results": {"notes": ["The remaining notes are on the crystal's structure and ground state.", "The electrons with a U may settle in several states, and this is the lowest that a search found in this cell."]}, "run_times": {"this_property": ["r²SCAN+U single point with density of states (8 atoms, 6×6×6 k-mesh, 12×12×12 k-mesh for the density of states, spin-polarised): 13 s on 16 vCPUs (Intel Xeon)."]}}